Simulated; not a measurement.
{"formula": "CuIrF6", "space_group": "C2/c", "property": "effective masses", "method": {"name": "r²SCAN without spin–orbit coupling or phonons, as the bare bands' conductivity masses, averaged over each edge's carriers at 300 K", "program": "The DFT code and BoltzTraP2 26.3.1 (and the DFT code for the ground state's spin–orbit coupling)"}, "notes": ["A carrier's mass is the harmonic mean over directions.", "The distance to the next band is the least at one k-point, among the states within 0.1 eV of the edge.", "A density-of-states mass is that of one band with both spins which would hold as many carriers.", "Spin–orbit coupling on its heavy atoms can change the masses markedly.", "The moments are held in their order, which a real crystal may have lost at 300 K. Another order, even of nearly the same energy, can halve or double a heavy mass.", "Coordinates of k are in the reciprocal axes of the conventional cell.", "The remaining notes are on the crystal's structure and ground state.", "The magnetic orders were compared without spin–orbit coupling, which is strong on Ir, and can change which is lowest.", "r²SCAN can choose the wrong magnetic order, or give one to a crystal that really has none."], "caution": "Some of these results are doubtful; see the notes after them.", "structure": {"cell": {"a": 4.867, "b": 8.532, "c": 9.318, "beta": 93.46}, "sites": [["Cu", "4e", 0, 0.3413, 0.25], ["Ir", "4a", 0, 0, 0], ["F", "8f", 0.1587, 0.1597, 0.1249], ["F", "8f", 0.1774, 0.1633, 0.6254], ["F", "8f", 0.1855, 0.4937, 0.1155]], "relaxed_in": "r²SCAN", "starting_structure": "a calculated one from the Alexandria database"}, "values": {"electron_mass_mₑ": 4.7, "electron_masses_by_direction_mₑ": {"along c": 2.5, "along b": 5.9, "normal to the bc plane": 14}, "electron_density_of_states_mass_mₑ": 4.9, "effective_density_of_conduction_states_at_300_K_per_cm3": 2.7e+20, "conduction_bottom_at": "near k = (0.18, 1, −0.02)", "distance_to_the_next_conduction_band_of_its_spin_eV": 0.1, "distance_to_the_conduction_bottom_of_the_other_spin_eV": 2.39, "hole_mass_mₑ": 8.9, "hole_masses_by_direction_mₑ": {"at 18° from [10−1]": 4.2, "at 17° from [101]": 18, "along b": 23}, "hole_density_of_states_mass_mₑ": 13, "effective_density_of_valence_states_at_300_K_per_cm3": 1.2e+21, "valence_top_at": "near k = (0.16, 0.37, 0.28)", "distance_to_the_next_valence_band_of_its_spin_eV": 0.0, "distance_to_the_valence_top_of_the_other_spin_eV": 0.34}, "ground_state": {"method": "r²SCAN", "program": "The DFT code, and the DFT code for spin–orbit coupling, in r²SCAN's locally collinear form", "energy_above_hull_meV_per_atom": null, "magnetic_order": "ferromagnetic"}, "notes_on_the_results": {"notes": ["HSE06 puts the conduction bottom at zone-boundary point k = (0, 1, 0), so the electrons' masses may differ from these.", "HSE06 puts the valence top at Γ, so the holes' masses may differ from these.", "The gap of these bands, 0.24 eV, is well under HSE06's, 2.00, but HSE06 can overstate the gaps of such compounds, so either may be the nearer.", "The remaining notes are on the crystal's structure and ground state.", "The crystal's relaxation began in space group P-31c with 16 atoms in the primitive cell, and didn't keep that symmetry.", "Without a U, the gap in r²SCAN of a compound with moments on an open d shell can be several times too narrow.", "The two runs' gaps are 0.45 eV with the coupling and 0.29 eV without it, and the gap that is given adds that change to the ground state's own. With the coupling, single spins ended up to 56° from their starting order and axis, so its changes include that.", "With spin–orbit coupling, Ir's spin density can point many ways within each atom, and r²SCAN has no unique form for that. The run with it takes the locally collinear form, which follows the spin's direction at each point. The gap and Ir's spin can depend strongly on that choice, and on the code. The projected form, which is the DFT code's default and takes only the spin along one axis, tends to give narrower gaps, and the multicollinear form wider ones. None is known to be the most accurate."], "on_the_method": {"known_error": "We have no test on magnets or on bands as narrow as its electrons' and holes', whose masses depend strongly on the functional, and whose real carriers often hop as small polarons."}}, "run_times": {"this_property": ["r²SCAN single point with band energies, 6 runs (16 atoms, 256 k-points, spin-polarised): from 17 s (bands at 2 k-points) to 48 s (bands at 320 k-points) on 16 vCPUs, summing to 3.6 min.", "BoltzTraP2, band interpolation and Boltzmann transport (16 atoms, 12 bands, 613 irreducible k-points): 14 s on 4 vCPUs (AMD EPYC).", "Together these used 58 vCPU-minutes."]}}